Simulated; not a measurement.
{"formula": "Ge2BrCl3", "space_group": "C2/m", "property": "relaxed structure and formation energy", "method": {"name": "r²SCAN+rVV10", "program": "dft", "known_error": "On crystals of molecules or chains in our tests, it missed measured formation enthalpies by 0.07 eV per atom and volumes by 3% on average. Its competing phases and elements may have used any of our builds. Put on one zero, their energies agreed within 0.13 meV per atom in nine of ten, but about one magnetic run in fifty ended in another state."}, "notes": ["The hull is built from a list of measured and predicted phases of these elements, in the same method. Most of those were relaxed by a learned potential and then loosely by DFT, which in a few left the potential's cell as it was.", "A label such as Ge1 counts that element's sites, in the structure's order.", "The gap of a halide in r²SCAN+rVV10 is typically 25 to 35% too narrow, by our tests."], "structure": {"cell": {"a": 17.23, "b": 3.848, "c": 12.162, "beta": 122.25}, "sites": [["Ge", "4i", 0.1366, 0, 0.3753], ["Ge", "4i", 0.365, 0, 0.1232], ["Br", "4i", 0.0826, 0, 0.6986], ["Cl", "4i", 0.2175, 0, 0.088], ["Cl", "4i", 0.2855, 0, 0.4141], ["Cl", "4i", 0.4103, 0, 0.7854]], "relaxed_in": "r²SCAN+rVV10", "before_relaxation": {"source": "a calculated one from the Alexandria database", "space_group": "C2/m", "cell": {"a": 18.997, "b": 3.938, "c": 13.587, "beta": 128.25}, "sites": [["Ge", "4i", 0.1359, 0, 0.3839], ["Ge", "4i", 0.3622, 0, 0.1274], ["Br", "4i", 0.081, 0, 0.7024], ["Cl", "4i", 0.2166, 0, 0.0744], ["Cl", "4i", 0.2725, 0, 0.4117], ["Cl", "4i", 0.4249, 0, 0.7714]]}}, "values": {"formation_energy_eV_per_atom": -0.812, "energy_above_hull_meV_per_atom": 50, "cohesive_energy_eV_per_atom": 3.07, "band_gap_eV": 2.81, "gap_is_direct": true, "least_direct_gap_eV": 2.81, "density_g_per_cm3": 3.23, "volume_Å3_per_atom": 28.42, "magnetic_order": "none", "dimensions_of_bonding": 1, "is_polar": false, "nearest_neighbours_Å": {"Ge–Cl": 2.34, "Ge–Br": 2.67}, "neighbours": {"Ge1": "5 Cl (1 at 2.35, 2 at 2.55 and 2 at 2.90 Å)", "Ge2": "3 Cl (1 at 2.34 and 2 at 2.90 Å) and 2 Br at 2.67 Å [1 more Cl at 3.41 Å]", "Br": "2 Ge at 2.67 Å (92° apart)", "Cl1": "3 Ge (1 at 2.34 and 2 at 2.90 Å)", "Cl2": "3 Ge (1 at 2.35 and 2 at 2.90 Å)", "Cl3": "2 Ge at 2.55 Å (98° apart)"}, "shortest_distances_of_other_pairs_Å": {"Ge–Ge": 3.85}, "lowest_mixture_of_other_formulas": [{"formula": "GeCl4", "space_group": "P2_1/c", "share_of_atoms": 0.625, "formation_energy_eV_per_atom": -1.155, "structure_is_from": "the Materials Project"}, {"formula": "GeBr2", "space_group": "P2_1/c", "share_of_atoms": 0.25, "formation_energy_eV_per_atom": -0.563, "structure_is_from": "the Materials Project"}, {"formula": "Ge", "share_of_atoms": 0.125}], "energy_above_that_mixture_meV_per_atom": 50}, "notes_on_the_results": {"notes": ["DFT reaches this structure both by itself and after a learned potential has taken the relaxation's first steps. No distortion of lower symmetry was looked for, except any that an order of spins or orbitals brings, so the crystal may be unstable against one.", "Through its 5 Cl, Ge1 shares edges with 4 Ge. Through its 2 Br and 3 Cl, Ge2 shares edges with 4 Ge.", "The strongest bonds, judged by their lengths, form chains, and the shortest contact between those is Ge–Cl at 2.90 Å.", "The formation energy is relative to diamond Ge, solid Br₂ and Cl₂ molecules.", "Another structure of this formula, one from our own calculations in space group Pmn2_1, lies 34 meV per atom below the crystal. That structure has a formation energy of −0.846 eV per atom and 25.9 Å³ per atom, and is listed with 12 atoms in its primitive cell. On its own mesh of k-points, that structure's gap is 3.1 eV in r²SCAN+rVV10.", "No moments survive from a start with parallel spins.", "The band gap is direct, at the zone-boundary point k = (1, 0, 0). Here k is in the reciprocal axes of the conventional cell."]}, "run_times": {"relaxation_and_ground_state": ["The learned potential PET-MAD, first guess at the structure, which DFT may not use (12 atoms): 13 s on 4 vCPUs (AMD EPYC).", "r²SCAN+rVV10 single point, 2 runs (12 atoms, spin-polarised): 18 s (36 k-points) and 21 s (24 k-points) on 4 vCPUs (Intel Xeon).", "r²SCAN+rVV10 relaxation, 4 runs (12 atoms): from 8 s (120 k-points, 2 steps) to 24 s (24 k-points, 14 steps) on 16 vCPUs (Intel Xeon), summing to 54 s.", "r²SCAN+rVV10 single point with band energies (12 atoms, 36 k-points, bands at 60 k-points): 13 s on 16 vCPUs (Intel Xeon).", "r²SCAN+rVV10 single point with band energies (12 atoms, 36 k-points, bands at 5 k-points): 10 s on 4 vCPUs (Intel Xeon).", "Together these used 22 vCPU-minutes."]}}